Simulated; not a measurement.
{"formula": "ErRuGa3", "space_group": "Pm-3m", "property": "electric field gradients and quadrupole couplings", "method": {"name": "r²SCAN", "program": "our DFT code", "known_error": "In our tests on 74 crystals, 83 quadrupole couplings of various elements lay typically 10% from the measured ones, and within 25% four times in five, though small ones can be far off."}, "notes": ["The gradients are for atoms at rest. Vzz is the tensor's principal value of largest size. A coupling is the size of eQVzz/h, for the isotope's tabulated quadrupole moment Q (Stone, IAEA, INDC(NDS)-0833, 2021). A site's number counts its element's sites in the structure's order.", "In our tests on five metals of lanthanides with 4f in the core, each relaxed in both codes, our DFT code's and VASP's gradients at atoms other than the lanthanide and Pt differed by up to a quarter, and small ones and their asymmetries by more.", "Any hyperfine field from the 4f moments of Er is left out.", "The remaining notes are on the crystal's structure and ground state.", "Er is calculated as trivalent, with its 4f electrons held in the core, so their moment and levels are left out. Its PAW file is pslibrary's, regenerated with an added f projector that was set by agreement with VASP."], "caution": "Some of these results are doubtful; see the notes after them.", "structure": {"cell": {"a": 6.345}, "sites": [["Er", "3c", 0, 0.5, 0.5], ["Ru", "3d", 0.5, 0, 0], ["Ga", "1b", 0.5, 0.5, 0.5], ["Ga", "8g", 0.2113, 0.2113, 0.2113]], "relaxed_in": "r²SCAN", "starting_structure": "a calculated one from the Materials Project"}, "values": {"sites": {"Er": {"Vzz_1e21_V_per_m2": null}, "Ru": {"Vzz_1e21_V_per_m2": 2.91, "asymmetry": 0.0, "isotope": "101Ru", "quadrupole_coupling_size_MHz": 32.4, "highest_NQR_line_MHz": 9.71}, "Ga1": {"Vzz_1e21_V_per_m2": 0.0}, "Ga2": {"Vzz_1e21_V_per_m2": 11.1, "asymmetry": 0.0, "Vzz_axis": "along ⟨111⟩", "isotope": "69Ga", "quadrupole_coupling_size_MHz": 46.0, "highest_NQR_line_MHz": 23.0}}}, "ground_state": {"method": "r²SCAN", "program": "our DFT code", "energy_above_hull_meV_per_atom": 0, "magnetic_order_without_4f_moments": "none"}, "notes_on_the_results": {"notes": ["In 10²¹ V/m², Vzz comes out as +18.1 (asymmetry 0.00) at Er. That isn't given as a value, since the 4f electrons are frozen as a round shell, which leaves out their own gradient.", "By Löwdin's projections, Ga2's p orbital along the axis of Vzz holds 0.60 electrons, and the two across it 0.78 each on average. These counts move charge from anions to cations, so they compare only between sites with like neighbours, and to about 0.03 electron. In our tests an imbalance of under 0.2 electron followed the gradient poorly.", "At Ru, a coarser mesh of k-points may change the gradient by up to a quarter, or by 0.04 × 10²¹ V/m² where it is small."]}, "run_times": {"this_property": ["Our DFT code, r²SCAN single point with electric field gradients, 2 runs (15 atoms): 20 s (500 k-points) and 36 s (686 k-points) on 4 vCPUs (AMD EPYC).", "Our DFT code, r²SCAN single point (15 atoms, 500 k-points): 26 s on 4 vCPUs (AMD EPYC).", "Together these used 5.5 vCPU-minutes."]}}